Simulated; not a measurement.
{"formula": "LaSiO3F", "space_group": "P-62c", "property": "lattice thermal conductivity", "of": {"temperature_K": 300}, "method": {"name": "the phonons' Boltzmann equation with three-phonon, four-phonon and isotope scattering, and wave-like tunnelling between branches, on forces from r²SCAN", "program": "The DFT code, phono3py 4.13 and FourPhonon 1.3, with our own scripts for the force constants", "known_error": "In our test of r²SCAN near 300 K on 44 crystals that are bonded in three dimensions, it lay typically 13% above single crystals' measured values and 50% above polycrystals', and one in ten was off by a factor of 2."}, "notes": ["The conductivity is a mean over directions, for the perfect lattice as it is at 0 K, whether or not that survives to this temperature.", "The force constants were fitted to the forces in 40 randomly displaced supercells, with Born charges found by perturbation theory with r²SCAN.", "The strongest bonds set the cubic forces' share, which says little of a loosely held atom.", "The carriers' medians are weighted by the heat that each mode carries, and that of the free path needn't be the product of the other two. These medians follow whichever modes still carry the heat, so more scattering can raise them.", "Branches are counted from the lowest at each wavevector.", "The phonons' mesh has 147 wavevectors, and a listed mode's share of the heat is that of all its equivalent wavevectors together. The modes nearest Γ also stand for the longer waves that the mesh misses, so their shares, and those of the lowest frequencies, depend on the mesh.", "Tunnelling between branches is in the conductivity, and is left out of the shares of the heat and of the medians.", "The grains' walls are taken to scatter every phonon. The values by axis within one grain have the bulk crystal's tunnelling.", "An element's sites are numbered in the order in which the structure lists them.", "Wavevectors q are in the reciprocal axes of the conventional cell.", "The remaining notes are on the crystal's structure and ground state.", "The gap in r²SCAN is typically 20 to 30% too narrow, by our tests."], "values": {"conductivity_W_per_m_K": 2.0, "conductivity_by_axis_W_per_m_K": {"a": 2.1, "b": 2.1, "c": 1.9}, "isotopically_pure_conductivity_W_per_m_K": 2.0, "conductivity_in_100_nm_grains_W_per_m_K": 1.7, "conductivity_by_axis_within_one_100_nm_grain_W_per_m_K": {"a": 1.6, "b": 1.6, "c": 1.7}, "frequency_below_which_heat_is_carried_in_100_nm_grains_cm-1": {"50%": 61, "90%": 293}, "percent_of_heat_by_the_lowest_three_branches_in_100_nm_grains": 52, "lattice_thermal_diffusivity_mm2_per_s": 0.88, "isochoric_heat_capacity_MJ_per_m3_K": 2.29, "heat_carriers": {"median_free_path_nm": 21, "median_speed_km_per_s": 2.7, "median_lifetime_ps": 6.3, "percent_of_heat_capacity_that_carries_half_the_heat": 0.52}, "frequency_below_which_heat_is_carried_cm-1": {"50%": 46, "90%": 246}, "percent_of_heat_by_frequency_cm-1": {"0 to 50": 50, "50 to 100": 26, "100 to 150": 8, "150 to 200": 4, "200 to 250": 2, "250 to 300": 2, "300 to 350": 2, "350 to 400": 1, "over 400": 4}, "percent_of_heat_by_branch": {"1": 19, "2": 27, "3": 15, "4": 2, "5": 9, "6": 1, "7 to 108": 28}, "modes_that_carry_the_most_heat": [{"branch": 3, "at": "q = (1/7, 0, 0)", "equivalent_wavevectors": 6, "frequency_cm-1": 45, "speed_km_per_s": 5.4, "lifetime_ps": 11, "percent_of_heat": 11.0}, {"branch": 2, "at": "q = (1/7, 0, 0)", "equivalent_wavevectors": 6, "frequency_cm-1": 23, "speed_km_per_s": 3.0, "lifetime_ps": 30, "percent_of_heat": 9.0}, {"branch": 2, "at": "q = (1/7, 0, 1/3)", "equivalent_wavevectors": 12, "frequency_cm-1": 42, "speed_km_per_s": 3.0, "lifetime_ps": 11, "percent_of_heat": 7.5}, {"branch": 1, "at": "q = (1/7, 0, 0)", "equivalent_wavevectors": 6, "frequency_cm-1": 23, "speed_km_per_s": 2.8, "lifetime_ps": 22, "percent_of_heat": 6.0}, {"branch": 1, "at": "q = (1/7, 0, 1/3)", "equivalent_wavevectors": 12, "frequency_cm-1": 36, "speed_km_per_s": 2.5, "lifetime_ps": 11, "percent_of_heat": 5.4}, {"branch": 5, "at": "q = (1/7, 0, 1/3)", "equivalent_wavevectors": 12, "frequency_cm-1": 68, "speed_km_per_s": 3.3, "lifetime_ps": 4.2, "percent_of_heat": 3.5}, {"branch": 5, "at": "q = (0, 0, 1/3)", "equivalent_wavevectors": 2, "frequency_cm-1": 62, "speed_km_per_s": 5.5, "lifetime_ps": 6.3, "percent_of_heat": 3.5}, {"branch": 2, "at": "q = (1/7, 1/7, 0)", "equivalent_wavevectors": 6, "frequency_cm-1": 38, "speed_km_per_s": 2.8, "lifetime_ps": 12, "percent_of_heat": 2.6}], "heat_capacity_weighted_anharmonic_linewidth_percent_of_frequency": 2.1, "cubic_forces_at_classical_thermal_displacements_percent_of_harmonic": 14, "four_phonon_percent_of_heat_carrying_phonons_scattering": 10, "tunnelling_percent_of_conductivity": 20}, "structure": {"cell": {"a": 7.082, "c": 10.892}, "sites": [["La", "6g", 0.3558, 0, 0], ["Si", "6h", 0.0468, 0.7751, 0.25], ["O", "6h", 0.2351, 0.0414, 0.25], ["O", "12i", 0.0772, 0.6815, 0.1232], ["F", "2a", 0, 0, 0], ["F", "4f", "1/3", "2/3", 0.5749]], "relaxed_in": "r²SCAN", "starting_structure": "a measured one from the Crystallography Open Database"}, "ground_state": {"method": "r²SCAN", "program": "dft", "energy_above_hull_meV_per_atom": 0, "magnetic_order": "none"}, "notes_on_the_results": {"notes": ["The conductivity would be 9% higher without four-phonon scattering, and unchanged in the relaxation-time approximation.", "Our own correction for the longest sound waves, which phono3py's mesh samples poorly, gives 15% of the conductivity.", "Tunnelling isn't calculated again for the mean values without four-phonon scattering, with one isotope of each element and in grains, but is held at 0.41 W/(m K).", "By the fitted force constants, the lowest optical mode at Γ is 60 cm⁻¹, moving the atoms mostly perpendicular to c, with 88% of its kinetic energy on La; and the lowest mode of the waves that double the cell, at A, is 43 cm⁻¹, moving the atoms mostly perpendicular to c, with 70% of its kinetic energy on La and 15% on O (10% on O2).", "A separate calculation of its harmonic spectrum, by frozen waves, found no imaginary mode at its own wavevectors."]}, "run_times": {"this_property": ["Drawing of randomly displaced supercells: 2 s on 4 vCPUs (Intel Xeon).", "r²SCAN single point, 40 runs: from 10 s (144 atoms, 1 k-point) to 99 s (180 atoms, 6 k-points) on 16 vCPUs (AMD EPYC), summing to 16 min.", "r²SCAN single point, 4 runs (108 atoms, 1 k-point): 31 s each on 4 vCPUs (AMD EPYC), summing to 2.1 min.", "r²SCAN DFPT permittivity and Born charges with their ground state (36 atoms, 48 k-points, further k-points of its own for the field's response): 26 s on 16 vCPUs (Intel Xeon).", "phono3py and FourPhonon, phonon Boltzmann transport with three-phonon scattering and randomly sampled four-phonon processes, after a fit of force constants to given forces (36 atoms, 147 three-phonon q-points): 3.2 min on 16 vCPUs (Intel Xeon).", "Together these used 5.4 vCPU-hours."]}}